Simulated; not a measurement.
{"formula": "AlO(OH)", "space_group": "Pmn2_1", "property": "formation and cohesive energy", "units": {"formation energy": "eV per atom", "cohesive energy": "eV per atom"}, "notes": ["The measured volume is a single paper's, mostly at room temperature, and other papers' can differ from it by 1 or 2%.", "These energies are for 0 K, without zero-point motion, and without spin–orbit coupling unless their method names it.", "The starting structure is a measured one from the Crystallography Open Database, with 8 atoms in the primitive cell.", "A method without structure_from relaxed the crystal itself. Its time sums all of its runs on this crystal, with any search of magnetic orders. A method with structure_from starts from that ground state, whose runs its time leaves out, and so does one with relaxed_again_from, which then relaxes the crystal by its own method. Runs on elements and free atoms, which many crystals share, are mostly left out too. Machines differ, so like runs' times can differ severalfold. K-points are counted before symmetry."], "calculated": {"the local density approximation": [{"method": "LDA", "program": "our DFT code", "notes": ["Its PAW files were made for PBE, and in tests two programs' LDA formation energies typically differed by 0.01 eV per atom, and by 0.02 in oxides."], "values": {"formation energy": -2.664}, "volume_above_measured_percent": -3.7, "vCPU_hours": 0.031, "longest_run": "Our DFT code, LDA single point with band energies (8 atoms, 168 k-points, bands at 198 k-points): 7 s on 4 vCPUs (AMD EPYC)"}], "GGAs": [{"method": "BLYP", "program": "our DFT code", "values": {"formation energy": -2.331}, "volume_above_measured_percent": 7.0, "vCPU_hours": 0.028, "longest_run": "Our DFT code, BLYP single point with band energies (8 atoms, 144 k-points, bands at 177 k-points): 7 s on 4 vCPUs (AMD EPYC)"}, {"method": "PBE", "program": "our DFT code", "values": {"formation energy": -2.243}, "volume_above_measured_percent": 3.4, "vCPU_hours": 0.034, "longest_run": "Our DFT code, PBE relaxation (8 atoms, 144 k-points, 7 steps): 10 s on 4 vCPUs (AMD EPYC)"}, {"method": "PBEsol", "program": "our DFT code", "values": {"formation energy": -2.371}, "volume_above_measured_percent": -0.4, "vCPU_hours": 0.037, "longest_run": "Our DFT code, PBEsol single point (8 atoms, 672 k-points): 11 s on 4 vCPUs (Intel Xeon)"}, {"method": "revPBE", "program": "our DFT code", "values": {"formation energy": -2.074}, "volume_above_measured_percent": 6.0, "vCPU_hours": 0.036, "longest_run": "Our DFT code, revPBE relaxation (8 atoms, 144 k-points, 8 steps): 11 s on 4 vCPUs (AMD EPYC)"}, {"method": "RPBE", "program": "our DFT code", "values": {"formation energy": -2.055}, "volume_above_measured_percent": 7.1, "vCPU_hours": 0.032, "longest_run": "Our DFT code, RPBE relaxation (8 atoms, 144 k-points, 8 steps): 9 s on 4 vCPUs (AMD EPYC)"}], "GGAs with dispersion forces": [{"method": "BEEF-vdW", "program": "VASP 6.6.1", "values": {"formation energy": -2.229}, "volume_above_measured_percent": 5.1}, {"method": "optB86b-vdW", "program": "VASP 6.6.1", "values": {"formation energy": -2.425}, "volume_above_measured_percent": 1.4}, {"method": "optB88-vdW", "program": "VASP 6.6.1", "values": {"formation energy": -2.49}, "volume_above_measured_percent": 2.3}, {"method": "PBE+D3", "program": "our DFT code", "values": {"formation energy": -2.327}, "volume_above_measured_percent": 0.9, "vCPU_hours": 0.032, "longest_run": "Our DFT code, PBE+D3 single point with band energies (8 atoms, 144 k-points, bands at 176 k-points): 8 s on 4 vCPUs (AMD EPYC)"}, {"method": "rev-vdW-DF2", "program": "VASP 6.6.1", "values": {"formation energy": -2.415}, "volume_above_measured_percent": 1.6}, {"method": "revPBE+D3", "program": "our DFT code", "values": {"formation energy": -2.245}, "volume_above_measured_percent": 0.7, "vCPU_hours": 0.037, "longest_run": "Our DFT code, revPBE+D3 relaxation (8 atoms, 144 k-points, 7 steps): 10 s on 4 vCPUs (AMD EPYC)"}, {"method": "rVV10", "program": "VASP 6.6.1", "values": {"formation energy": -2.413}, "volume_above_measured_percent": 4.6}, {"method": "vdW-DF-cx", "program": "VASP 6.6.1", "values": {"formation energy": -2.387}, "volume_above_measured_percent": 0.7}, {"method": "vdW-DF2", "program": "VASP 6.6.1", "values": {"formation energy": -2.462}, "volume_above_measured_percent": 9.2}, {"method": "vdW-DF3-opt2", "program": "VASP 6.6.1", "values": {"formation energy": -2.454}, "volume_above_measured_percent": 1.1}], "meta-GGAs": [{"method": "LAK", "program": "VASP 6.6.1", "values": {"formation energy": -2.456}, "volume_above_measured_percent": 2.2}, {"method": "MS2", "program": "VASP 6.6.1", "values": {"formation energy": -2.338}, "volume_above_measured_percent": 1.0}, {"method": "revTPSS", "program": "VASP 6.6.1", "notes": ["In our tests this functional took one or more elements, which it isn't run on, to energies that seem too low by over 0.1 eV per atom. A compound could do the same."], "values": {"formation energy": -2.251}, "volume_above_measured_percent": 2.1}, {"method": "r²SCAN", "program": "our DFT code", "values": {"formation energy": -2.471, "cohesive energy": 5.37}, "volume_above_measured_percent": 0.1, "vCPU_hours": 0.034, "longest_run": "Our DFT code, r²SCAN relaxation (8 atoms, 144 k-points, 6 steps): 9 s on 4 vCPUs (AMD EPYC)"}, {"method": "r²SCAN", "program": "VASP 6.6.1", "values": {"formation energy": -2.482, "cohesive energy": 5.37}, "volume_above_measured_percent": -0.2}, {"method": "r²SCAN+D3", "program": "our DFT code", "values": {"formation energy": -2.512}, "volume_above_measured_percent": -1.0, "vCPU_hours": 0.037, "longest_run": "Our DFT code, r²SCAN+D3 relaxation (8 atoms, 144 k-points, 8 steps): 9 s on 4 vCPUs (AMD EPYC)"}, {"method": "r²SCAN+D4", "program": "our DFT code", "values": {"formation energy": -2.515}, "volume_above_measured_percent": -0.8, "vCPU_hours": 0.032, "longest_run": "Our DFT code, r²SCAN+D4 single point with band energies (8 atoms, 144 k-points, bands at 198 k-points): 8 s on 4 vCPUs (AMD EPYC)"}, {"method": "r²SCAN+rVV10", "program": "our DFT code", "values": {"formation energy": -2.527, "cohesive energy": 5.47}, "volume_above_measured_percent": -0.6, "vCPU_hours": 0.038, "longest_run": "Our DFT code, r²SCAN+rVV10 relaxation (8 atoms, 144 k-points, 8 steps): 10 s on 4 vCPUs (AMD EPYC)"}, {"method": "SCAN", "program": "VASP 6.6.1", "values": {"formation energy": -2.518}, "volume_above_measured_percent": -0.7}], "hybrid functionals": [{"method": "B3LYP", "program": "our DFT code", "values": {"formation energy": -2.475}, "volume_above_measured_percent": 3.2, "vCPU_hours": 0.16, "longest_run": "Our DFT code, B3LYP relaxation (8 atoms, 54 k-points, 7 steps): 14 s on 16 vCPUs (Intel Xeon)"}, {"method": "HSE06", "program": "our DFT code", "values": {"formation energy": -2.361}, "volume_above_measured_percent": 0.1, "vCPU_hours": 0.13, "longest_run": "Our DFT code, HSE06 relaxation (8 atoms, 54 k-points, 7 steps): 14 s on 16 vCPUs (Intel Xeon)"}, {"method": "HSE06+D3", "program": "our DFT code", "values": {"formation energy": -2.43}, "volume_above_measured_percent": -2.2, "vCPU_hours": 0.1, "longest_run": "Our DFT code, r²SCAN+rVV10 relaxation (8 atoms, 144 k-points, 8 steps): 10 s on 4 vCPUs (AMD EPYC)"}, {"method": "HSEsol", "program": "our DFT code", "values": {"formation energy": -2.473}, "volume_above_measured_percent": -2.4, "vCPU_hours": 0.85, "longest_run": "Our DFT code, HSEsol relaxation (8 atoms, 54 k-points, 8 steps): 2.8 min on 16 vCPUs (Intel Xeon)"}, {"method": "PBE0", "program": "our DFT code", "values": {"formation energy": -2.373}, "volume_above_measured_percent": 0.1, "vCPU_hours": 0.1, "longest_run": "Our DFT code, r²SCAN relaxation (8 atoms, 144 k-points, 6 steps): 9 s on 4 vCPUs (AMD EPYC)"}, {"method": "r²SCAN0", "program": "our DFT code", "values": {"formation energy": -2.527}, "volume_above_measured_percent": -1.6, "vCPU_hours": 0.15, "longest_run": "Our DFT code, r²SCAN0 relaxation (8 atoms, 54 k-points, 6 steps): 15 s on 16 vCPUs (Intel Xeon)"}, {"method": "r²SCANh", "program": "our DFT code", "values": {"formation energy": -2.494}, "volume_above_measured_percent": -0.6, "vCPU_hours": 0.11, "longest_run": "Our DFT code, r²SCANh relaxation (8 atoms, 54 k-points, 7 steps): 10 s on 16 vCPUs (Intel Xeon)"}]}, "without_a_value": [{"methods": ["AM05 in VASP"], "why": "It ran, and gave no value of this that we count. Its report says: Elemental O couldn't be calculated in AM05, so there is no formation energy."}, {"methods": ["OFR2 in VASP"], "why": "Our set-up doesn't run it."}]}